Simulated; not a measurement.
{"formula": "Mn6Ni16As7", "space_group": "Fm-3m", "property": "magnetic moments under pressure", "method": {"name": "r²SCAN, from cells of slightly less and more volume with the shape and atoms relaxed, at 0 K", "program": "dft", "known_error": "In our tests of r²SCAN on three strongly magnetic metals, the net moment's fall with pressure was within 12% of the measured one in two of them, but three times too small in YFe₂, and in 29 crystals whose d ln m/d ln V was 1 or more, another meta-GGA found no magnetic order in half, and typically differed by a factor of two in the rest."}, "notes": ["The remaining notes are on the crystal's structure and ground state.", "r²SCAN can give a metal moments that are too large, or that the real one lacks, and can choose the wrong order."], "caution": "The crystal's structure or ground state is in some doubt; see the notes after the results.", "values": {"log_moment_slope_with_log_volume": 0.31, "hydrostatic_bulk_modulus_GPa": 171}, "structure": {"cell": {"a": 11.264}, "sites": [["Mn", "24e", 0.3138, 0, 0], ["Ni", "32f", 0.1178, 0.1178, 0.1178], ["Ni", "32f", 0.3343, 0.3343, 0.3343], ["As", "4a", 0, 0, 0], ["As", "24d", 0, 0.25, 0.25]], "relaxed_in": "r²SCAN", "starting_structure": "a measured one from the Crystallography Open Database"}, "ground_state": {"method": "r²SCAN", "program": "dft", "energy_above_hull_meV_per_atom": 4, "magnetic_order": "ferromagnetic", "kind_of_order_is_decided_in_this_method": false}, "notes_on_the_results": {"notes": ["With 2% less and more volume (steps of 0.02 in ln V), and the shape and atoms relaxed, in the same magnetic order, the pressure changes by +3.58 and −3.25 GPa, which is a bulk modulus of 171 GPa.", "The integral of the spin density's size, which is 0.99 μB per atom, changes by −0.64% when squeezed and by +0.61% when stretched, so d ln m/d ln V is 0.31. The net moment changes by −0.167 and +0.161 μB per formula unit.", "The remaining notes are on the crystal's structure and ground state.", "The magnetic order is undecided, since the lowest states are too close to rank with confidence."]}, "run_times": {"this_property": ["r²SCAN relaxation in a fixed cell, 3 runs (29 atoms, 7×7×7 k-mesh, spin-polarised, 3 steps): 51 to 74 s each on 16 vCPUs (AMD EPYC), summing to 3.0 min."]}}